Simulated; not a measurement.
{"formula": "Tl2BiFeO6", "space_group": "C2/c", "property": "orbital make-up of the electronic states", "method": {"name": "r²SCAN+U (U = 2.5 eV on Fe), with Löwdin's projections of the states", "program": "our DFT code", "known_error": "In our tests on eleven compounds of Cr to Ni, VASP's U, which acts on other orbitals than our DFT code's, gave the d states 1 to 9 points more of the valence edge, in one made the lowest empty state another band's, and moved the d states' centre up by up to 0.4 eV and the anion's p down by up to 0.6 in the five where those were compared, while another choice of orbitals often changes a share by 10 to 60% of itself."}, "notes": ["Our DFT code projects the states on free atoms' orbitals, made orthogonal by Löwdin's method, and our own script averages over energy, so counts and shares are approximate.", "A shell's centre is the mean energy of the middle 80% of its filled states, over all its element's atoms, and its marks are the means around their 10% and 90% points. Its count includes its share of the bonds, so a formally empty shell has one too.", "What a shell has below the lowest energy that is counted, as in the 2s bands of N, O and F, is left out, so its count can be short.", "Energies are from the valence-band top, and states are counted down to −12 eV, or −17 for Tl 6s and Bi 6s. A shell may have gaps between its marks, so its centre is a mean and needn't be a level. Weight in a distant band can pull a mark far out, and the centre too.", "The U lowers the filled states of the shell that it acts on and raises the empty ones, so these figures depend on its size.", "The shares of the highest filled and the lowest empty state are means over any states that are degenerate with them. Those within 0.3 eV can differ, since a flatter band nearby can outweigh that state.", "The rest of the states lies in shells that aren't named, such as most elements' outer s, or in no orbital, as between the atoms. Most metals' empty p shells aren't projected on, so their neighbours' counts and shares take in part of that weight.", "These states are calculated without spin–orbit coupling, which would split Bi 6p and Tl 6p.", "The remaining notes are on the crystal's structure and ground state.", "In our tests on oxides, the gap in r²SCAN with a U missed measured ones by 0.5 eV on average, and was about as often too wide as too narrow.", "r²SCAN+U can choose the wrong magnetic order, or give one to a crystal that really has none."], "values": {"filled_shells": {"Tl 6s": {"electrons_per_atom": 0.8, "centre_eV": -5.55, "lower_mark_eV": -6.8, "upper_mark_eV": -3.2}, "Tl 6p": {"electrons_per_atom": 0.8, "centre_eV": -3.16, "lower_mark_eV": -6.6, "upper_mark_eV": -1.3}, "Bi 6s": {"electrons_per_atom": 1.7, "centre_eV": -8.12, "lower_mark_eV": -10.4, "upper_mark_eV": -0.5}, "Bi 6p": {"electrons_per_atom": 1.4, "centre_eV": -3.48, "lower_mark_eV": -5.8, "upper_mark_eV": -1.4}, "Fe 3d": {"electrons_per_atom": 5.6, "centre_eV": -5.84, "lower_mark_eV": -6.8, "upper_mark_eV": -2.0}, "O 2p": {"electrons_per_atom": 5.0, "centre_eV": -2.47, "lower_mark_eV": -5.9, "upper_mark_eV": -0.8}}, "shares_within_0.3_eV_of_the_valence_band_top_percent": {"O 2p": 76, "Bi 6s": 11, "Fe 3d": 4, "Bi 6p": 3, "Tl 6p": 2, "Tl 6s": 1, "the rest": 3}, "shares_within_0.3_eV_of_the_conduction_band_bottom_percent": {"O 2p": 33, "Tl 6s": 28, "Fe 3d": 17, "Bi 6p": 6, "Tl 6p": 4, "Bi 6s": 2, "the rest": 11}, "shares_of_the_highest_filled_state_percent": {"O 2p": 78, "Bi 6s": 11, "Fe 3d": 3, "Bi 6p": 3, "Tl 6p": 1, "the rest": 3}, "shares_of_the_lowest_empty_state_percent": {"Fe 3d": 32, "Tl 6s": 27, "O 2p": 24, "Bi 6p": 4, "Tl 6p": 3, "Bi 6s": 1, "the rest": 9}}, "structure": {"cell": {"a": 10.368, "b": 10.114, "c": 5.769, "beta": 94.24}, "sites": [["Tl", "8f", 0.1851, 0.1048, 0.3047], ["Bi", "4e", 0, 0.3975, 0.25], ["Fe", "4e", 0, 0.7808, 0.25], ["O", "8f", 0.0966, 0.2462, 0.0689], ["O", "8f", 0.1124, 0.3651, 0.6073], ["O", "8f", 0.1267, 0.0851, 0.6559]], "relaxed_in": "r²SCAN+U (U = 2.5 eV on Fe)", "starting_structure": "a calculated one from the Alexandria database"}, "ground_state": {"method": "r²SCAN+U", "program": "our DFT code", "energy_above_hull_meV_per_atom": 126, "magnetic_order": "antiferromagnetic"}, "run_times": {"this_property": ["Our DFT code, r²SCAN+U single point with density of states (40 atoms, 36 k-points, 336-point k-mesh for the density of states, spin-polarised): 6.9 min on 16 vCPUs (Intel Xeon)."]}}